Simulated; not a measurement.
{"formula": "C20H10F2N2O2", "space_group": "P-1", "property": "band gap under pressure", "method": {"name": "r²SCAN+rVV10, from cells of slightly less and more volume with the shape and atoms relaxed, at 0 K", "program": "dft", "known_error": "In our tests of r²SCAN on nine mostly stiff crystals without moments, the gap's dE/d ln V was on average 1.0 eV from the measured one and its dE/dP 7 meV per GPa, though a soft crystal's error per GPa can be many times that."}, "notes": ["Its molecules, chains or layers are only weakly bound to one another, so the modulus, and any slope per GPa, is rough.", "The remaining notes are on the crystal's structure and ground state.", "In a crystal of molecules, the gap in r²SCAN+rVV10 was typically 35 to 45% narrower than by G₀W₀ in our tests."], "caution": "Some of these results are doubtful; see the notes after them.", "structure": {"cell": {"a": 6.849, "b": 7.443, "c": 8.296, "alpha": 108.5, "beta": 93.32, "gamma": 111.17}, "sites": [["C", "2i", 0.0596, 0.1546, 0.4293], ["C", "2i", 0.1539, 0.9564, 0.5742], ["C", "2i", 0.2147, 0.1098, 0.5039], ["C", "2i", 0.2203, 0.8485, 0.0526], ["C", "2i", 0.2322, 0.9234, 0.9203], ["C", "2i", 0.2595, 0.5975, 0.1671], ["C", "2i", 0.262, 0.6718, 0.029], ["C", "2i", 0.2844, 0.8288, 0.7645], ["C", "2i", 0.3116, 0.5728, 0.873], ["C", "2i", 0.3233, 0.6523, 0.7423], ["H", "2i", 0.106, 0.2756, 0.3756], ["H", "2i", 0.1834, 0.9278, 0.1728], ["H", "2i", 0.3405, 0.4346, 0.8548], ["H", "2i", 0.3829, 0.1936, 0.5095], ["H", "2i", 0.3623, 0.5795, 0.6207], ["O", "2i", 0.316, 0.9148, 0.6409], ["N", "2i", 0.263, 0.5391, 0.2805], ["F", "2i", 0.2003, 0.0967, 0.9431]], "relaxed_in": "r²SCAN+rVV10", "starting_structure": "a measured one from the Crystallography Open Database"}, "values": {"gap_slope_with_pressure_meV_per_GPa": -38.7, "gap_slope_with_log_volume_eV": 0.49, "least_direct_gap_slope_with_log_volume_eV": 0.46, "hydrostatic_bulk_modulus_GPa": 12.5}, "ground_state": {"method": "r²SCAN+rVV10", "program": "dft", "energy_above_hull_meV_per_atom": 369, "band_gap_eV": 2.95, "magnetic_order": "none"}, "notes_on_the_results": {"notes": ["With 2% less and more volume (steps of 0.02 in ln V), and the shape and atoms relaxed, the pressure changes by +0.27 and −0.23 GPa, which is a bulk modulus of 12.5 GPa. Each 1% of volume changes a by 0.42%, b by 0.30% and c by 0.18%, and the angles too.", "The r²SCAN+rVV10 gap changes by −10 meV when squeezed and by +10 meV when stretched, so dE/d ln V is 0.49 eV and dE/dP is −38.7 meV per GPa.", "The least direct gap changes by −9 meV when squeezed and by +9 meV when stretched, so its dE/d ln V is 0.46 eV and its dE/dP is −36.8 meV per GPa.", "A slope of under 1 eV in the volume is within the method's error, so even its sign is unsure.", "The remaining notes are on the crystal's structure and ground state.", "Its volume ends 7% smaller than in the measured structure from which it began. The calculation leaves out thermal and zero-point expansion."]}, "run_times": {"this_property": ["r²SCAN+rVV10 relaxation in a fixed cell, 11 runs (36 atoms, 120 k-points): from 14 s (1 step) to 75 s (7 steps) on 16 vCPUs, summing to 7.5 min.", "r²SCAN+rVV10 single point with band energies, 3 runs (36 atoms, 36 k-points, bands at 79 k-points): 12 to 14 s each on 16 vCPUs (AMD EPYC), summing to 39 s.", "Together these used 2.2 vCPU-hours."]}}